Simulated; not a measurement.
{"formula": "Cs3Tl(SeO3)2", "space_group": "P-3m1", "property": "effective masses", "method": {"name": "r²SCAN without spin–orbit coupling or phonons, as the bare bands' conductivity masses, averaged over each edge's carriers at 300 K", "program": "The DFT code and BoltzTraP2 26.3.1", "known_error": "Without spin–orbit coupling, masses in compounds of Tl, Pb, Bi, Po or At can be far off, and in our tests on two lead chalcogenides were about four times the measured ones or more."}, "notes": ["A carrier's mass is the harmonic mean over directions.", "The distance to the next band is the least at one k-point, among the states within 0.1 eV of the edge.", "Spin–orbit coupling on its heavy atoms can change the masses markedly.", "The remaining notes are on the crystal's structure and ground state.", "The gap in r²SCAN is typically 20 to 30% too narrow, by our tests.", "With spin–orbit coupling a gap in r²SCAN is usually too narrow, so it needn't be nearer the real one than the gap without."], "values": {"electron_mass_mₑ": 0.73, "electron_masses_by_direction_mₑ": {"in the ab plane": 0.67, "along c": 0.88}, "electron_density_of_states_mass_mₑ": 1.2, "effective_density_of_conduction_states_at_300_K_per_cm3": 3.2e+19, "conduction_bottom_at": "A", "distance_to_the_next_conduction_band_eV": 0.0, "hole_mass_mₑ": 0.86, "hole_masses_by_direction_mₑ": {"in the ab plane": 0.75, "along c": 1.2}, "hole_density_of_states_mass_mₑ": 0.83, "effective_density_of_valence_states_at_300_K_per_cm3": 1.9e+19, "valence_top_at": "A", "distance_to_the_next_valence_band_eV": 0.71}, "structure": {"cell": {"a": 6.481, "c": 7.887}, "sites": [["Cs", "1a", 0, 0, 0], ["Cs", "2d", "1/3", "2/3", 0.3473], ["Tl", "1b", 0, 0, 0.5], ["Se", "2d", "1/3", "2/3", 0.8097], ["O", "6i", 0.1958, 0.8042, 0.7195]], "relaxed_in": "r²SCAN", "starting_structure": "a guess, made by putting other elements into another crystal's structure, and relaxing or resizing it with learned potentials"}, "ground_state": {"method": "r²SCAN", "program": "dft", "energy_above_hull_meV_per_atom": 3, "magnetic_order": "none"}, "notes_on_the_results": {"notes": ["Two bands meet at the conduction bottom, to within 5 meV."]}, "run_times": {"this_property": ["r²SCAN single point with band energies (12 atoms, 36 k-points, bands at 31 k-points): 7 s on 4 vCPUs (Intel Xeon).", "r²SCAN single point with band energies, 4 runs (12 atoms, 36 k-points): from 10 s (bands at 94 k-points) to 24 s (bands at 320 k-points) on 16 vCPUs (Intel Xeon), summing to 68 s.", "BoltzTraP2, band interpolation and Boltzmann transport (12 atoms, 4 bands, 199 irreducible k-points): 3 s on 4 vCPUs (AMD EPYC).", "Together these used 19 vCPU-minutes."]}}